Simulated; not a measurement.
{"film": "amorphous In–Ga–Zn oxide (In:Ga:Zn = 1:1:2)", "defect": "an oxygen vacancy", "method": "Plane-wave PAW DFT in VASP 6.6.1, with the potentials In_d, Ga_d_GW, Zn, O and H, at 450 eV, in a periodic amorphous cell of about 72 metal atoms, made self-consistent at the one k-point (¼, ¼, ¼). Each run begins with a rough one in PBEsol, which in a charged cell gives a BRMIX warning, as it starts from neutral atoms. Every run is a single point at a structure that r²SCAN relaxed in our DFT code, in a cell that a learned potential had quenched. A defect's structure is a minimum from a search about one site. It needn't be the lowest there, nor its charge the stable one. The cell has one defect for about 100 O, and a uniform background cancels any charge. Its O are matched to the perfect film's by the least movement, which also names any vacant site, and a distance from the defect is from the nearest of that site and its H. r²SCAN and LAK are meta-GGAs, and HSE06 is a screened hybrid. A quadrupole coupling, as NMR sees it, is C_Q = eQV_zz/h, where V_zz is the largest principal value in size of the electric field gradient at the nucleus, with the atoms at rest and no spin. η is that tensor's asymmetry, from 0 to 1, and near 1 the sign of C_Q means little. Q is 2.85783 for ²H, −25.58 for ¹⁷O, 772 for ¹¹⁵In, 107 for ⁷¹Ga and 122 for ⁶⁷Zn, in mb (Pyykkö, Mol. Phys. 116, 1328, 2018), the last good to 8%. The cores are frozen, so their polarisation is left out. The atoms described are any H, any hydroxyl's O, the nearest metal to any H on metal and, where electrons are trapped, the nearby metal or pair of metals whose spheres gain most s electrons in r²SCAN. Beside an H, those must also match the metals that hold the electrons in our DFT code. If that leaves no O or no metal, the most changed one is added, which is that within 4 Å whose 1s level the defect moves most, up or down. In, Ga and Zn count as bonded to O within 2.65, 2.35 and 2.5 Å, and to H within 2.45, 2.2 and 2.25, and H to O within 1.3.", "film's_making": "The film is modelled by 8 cubic, periodic and stoichiometric cells of 162 atoms, with no surface and no hydrogen of their own. A learned potential cooled each from a melt, at 30 K/ps from 1,900 to 700 K, at no pressure. Most compositions were cooled more slowly, but those like this one then tend to crystallise. r²SCAN relaxed the cells to zero pressure, though a cube keeps a shear stress of about 1 GPa, and aged them: it put a vacancy (neutral, and +2) or a proton at each O, or a hydride beside each metal atom, relaxed, undid that and relaxed again, and kept any form that was over 0.04 eV lower with no O–O or metal–metal bond. A wider search can still find lower ones. A sputtered or ALD film isn't made so, and its structure may differ.", "known_errors": "Against PySCF's r²SCAN with all electrons in 11 small molecules, the gradients at In, Ga and Zn were on average 10 to 12% too small with the usual potentials, and 2 to 4% with semicore ones, which free the next s and p shells. With either they were about 4% too small at O, and 3% too large at H. In four cells of amorphous InGaZnO₄, semicore potentials raised In's by 10%, Ga's by 9% and Zn's by 4%. No value here is corrected for that. In five defects' cells with the usual potentials, a cutoff of 600 eV or four k-points moved an element's in r²SCAN by under 1% on average. No larger cell was tried, and no second code has repeated a film.", "lab_check": "Against seven measured couplings of Zn, Ga and O in crystalline oxides and hydroxides, r²SCAN's median miss was 20%, which misses our bar of 15%, LAK's 20% and HSE06's 18%. r²SCAN's were 20 to 26% too small at three Ga, 43% at the one Zn, and up to 17% too large at three O. With semicore potentials, which we tried afterwards, its median miss was 18%. We found none at In or H, or in a film.", "series": "Quadrupole couplings: oxygen vacancies in amorphous In–Ga–Zn oxide (In:Ga:Zn = 1:1:2)", "cell": {"name": "cell 3, site 87", "atoms_with_no_defect": "In18 Ga18 Zn36 O90", "side_Å": 12.61, "film's_density_g/cm³": 5.67}, "charge": "+2", "metals_about_the_vacant_site_in_the_perfect_film": "Ga2Zn", "atoms_within_4_Å_of_the_defect_or_described_below,_by_their_numbers_in_this_cell,_xyz_in_Å": "the vacant site: 0.00 0.00 0.00; Ga 34: -0.40 -1.83 -0.92; O 112: 1.03 -0.93 -1.73; O 86: -1.70 -1.49 0.53; Zn 47: -1.65 0.06 1.70; O 129: 0.55 3.01 -0.06; Zn 49: -0.47 2.63 1.53; O 156: -2.28 1.81 1.13; Ga 32: 1.70 2.33 -1.30; O 109: 2.90 1.42 -0.22; O 101: -0.21 1.34 3.02; O 94: 0.44 -3.28 -0.26; O 82: -1.79 -2.01 -2.06; O 151: 0.85 1.79 -2.78; O 139: 2.98 -1.57 0.66; Zn 36: 2.85 -1.52 -1.23; Ga 28: 1.07 0.05 -3.29; Zn 64: 3.25 0.15 1.50; Zn 67: -3.11 2.02 -0.65; In 3: 1.77 -3.10 1.34; O 141: -1.89 2.87 -1.82; In 12: -3.53 -1.58 -0.89", "nuclei": [{"nucleus": "¹⁷O of atom 86", "is": "the most changed O within 4 Å", "neighbours_(and_how_many_O_each_metal_has)": "Zn at 1.94 Å (4 O), Ga at 1.98 Å (4 O), In at 2.24 Å (5 O), In at 2.32 Å (6 O)", "from_the_defect_Å": 2.32, "in_the_perfect_film": "Zn at 1.99 Å (4 O), In at 2.07 Å (5 O), In at 2.13 Å (6 O), Ga at 2.25 Å (5 O)", "moved_from_there_Å": 0.35, "in_the_perfect_film_in_r²SCAN": {"C_Q_MHz": 2.57, "η": 0.98}, "C_Q_MHz": {"r²SCAN": 2.68, "LAK": 2.57, "HSE06": 2.72}, "η": {"r²SCAN": 0.87, "LAK": 0.97, "HSE06": 0.89}}, {"nucleus": "⁶⁷Zn of atom 47", "is": "the most changed metal within 4 Å", "neighbours": "O at 1.93, 1.94, 1.94 and 2.33 Å; nearest metal Ga at 2.82 Å", "from_the_defect_Å": 2.37, "in_the_perfect_film": "O at 1.99, 1.99, 2.01 and 2.04 Å; nearest metal Zn at 2.79 Å", "moved_from_there_Å": 0.33, "in_the_perfect_film_in_r²SCAN": {"C_Q_MHz": 24.4, "η": 0.13}, "C_Q_MHz": {"r²SCAN": 38.4, "LAK": 39.2, "HSE06": 39.0}, "η": {"r²SCAN": 0.21, "LAK": 0.21, "HSE06": 0.23}}], "other_atoms_within_4_Å": {"columns": "the atom (and its neighbours), its distance from the defect in Å, C_Q in MHz in the perfect film in r²SCAN, the same here in r²SCAN, LAK and HSE06, and η here in r²SCAN", "rows": ["Ga 34 (4 O, was 5 O) 2.08 26.4 27.2 27.1 28.2 0.71", "O 112 (Ga2Zn) 2.22 1.70 5.19 4.83 5.37 0.86", "O 129 (InGaZn) 3.06 -2.36 4.90 4.53 5.13 0.44", "Zn 49 (4 O) 3.08 -15.8 -17.2 -17.4 -18.0 0.58", "O 156 (Zn4) 3.12 -2.43 -2.67 -2.54 -2.77 0.60", "Ga 32 (4 O) 3.16 9.8 19.6 19.5 20.3 0.91", "O 109 (Ga2Zn) 3.23 4.64 5.43 5.04 5.66 0.13", "O 101 (InGaZn2, was InGaZn) 3.31 4.50 4.08 3.82 4.24 0.28", "O 94 (InGaZn) 3.32 5.22 4.97 4.68 5.14 0.39", "O 82 (In2Ga) 3.39 5.41 5.28 4.85 5.57 0.26", "O 151 (Ga2Zn) 3.41 6.02 5.60 5.21 5.79 0.31", "O 139 (InZn2) 3.43 3.96 4.13 3.77 4.37 0.69", "Zn 36 (4 O) 3.46 22.7 21.0 21.3 21.3 0.42", "Ga 28 (4 O) 3.46 6.2 -4.0 -3.9 -4.0 0.29", "Zn 64 (5 O) 3.59 22.8 18.5 19.0 -18.9 0.98", "Zn 67 (4 O) 3.77 15.2 14.4 14.6 14.7 0.86", "In 3 (4 O) 3.82 -149 -141 -140 -153 0.73", "O 141 (InGaZn) 3.89 3.68 3.88 3.62 4.03 0.57", "In 12 (6 O) 3.97 214 -309 -308 -329 0.62"]}, "run_times": ["r²SCAN ground state, with core levels and field gradients, in VASP, 2 runs (161 to 162 atoms): 491 to 666 s each on 16 vCPUs (AMD EPYC, Intel Xeon).", "LAK ground state, with core levels and field gradients, in VASP (161 atoms): 961 s on 16 vCPUs (AMD EPYC).", "HSE06 ground state, with core levels and field gradients, in VASP (161 atoms): 2,074 s on 16 vCPUs (AMD EPYC)."]}